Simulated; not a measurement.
{"material": "amorphous Nb₀.₈Tb₀.₂O₂.₃ on GaN", "family": "amorphous insulators on GaN and silicon carbide", "design": {"channel": "GaN", "host": "Nb", "guest": "Tb", "share": 0.2, "nitrogen": 0}, "what": "one cell of amorphous Nb₀.₈Tb₀.₂O₂.₃", "formula": "Nb24Tb6O69", "method": "Quenched from the melt with the learned potential PET-MAD, which also gave the vibrations, and relaxed with its cell in r²SCAN (our DFT code). The gap with vibrations is from one snapshot, so its difference from the gap at rest is noisy. A gap is at Γ. It passes over one filled level for every 20 anions, and up to as many empty ones that are spread over fewer than ten atoms. The number of empty levels that are passed over is 0 in r²SCAN, 0 in HSE06, and in dielectric-dependent PBE0 0 at rest and 1 in the snapshot. So those four gaps may not all end on the same level. With no empty level passed over in each, and the same filled ones, the gaps would be 3.60, 4.63, 5.43 and 5.10 eV. Our DFT code is version 0.2.0, and VASP is version 6.6.1, in our patched build r10. PET-MAD gives forces in two ways, as the gradient of its energy and by a quicker direct prediction, which needn't agree with it. This cell was quenched with the gradient, and the glasses in the method's own check against measurements with the direct forces. The optical permittivity is from r²SCAN in VASP.", "check_against_measurements": {"summary": "Barriers for holes were compared with 18 photoemission values from three groups, mostly of simple oxides on GaN. A change of insulator within one group's values was 0.63 eV off, against 1.03 eV for predicting no change, but among the metal oxides alone it was hardly better than predicting no change. Barriers for electrons failed the same check (1.6 eV off, no better than no change), and oxynitrides, the interface's own dipole and the other properties are unchecked.", "properties": {"barrier for holes": {"bar": "missed, with an error in a change of 0.63 eV, where 0.5 was allowed and predicting no change gives 1.03", "least_change_taken_as_resolved": "0.65 eV"}}, "failed": {"barrier for electrons": "an error in a change of 1.63 eV, against a bar of 0.50 and 1.60 for predicting no change"}}, "known_limit": "Against 12 measured cases on GaN and SiC, ten of this method's conduction edges were within about 0.8 eV, as often high as low. MgO's was about 3 eV too low, and that of an oxide of Al and Ti 1.5 eV too high. So a change in the barrier for electrons between insulators was no better than predicting none. Where our DFT code holds a lanthanide's 4f shell in the core, it uses pslibrary's PAW files with an added f projector. That projector was set by agreement with VASP, so a repeat in VASP isn't wholly independent.", "caveats": ["The learned potential treated Tb as Y. DFT has Tb with its 4f shell in the core, so the edges leave out any 4f levels.", "By our own rule, a cell is partly crystallised if its cations' strongest Bragg peak is over half a perfect crystal's. Glassy ones have 0.15 to 0.4 of it, and some lie between.", "The hybrid's gaps of these glasses can miss those of real films by about 2 eV either way. Silica's is 9.9 eV against a measured 8.9 (Afanas'ev and Stesmans, 2000), and MgO's barriers on GaN are 2.3 eV for holes and 0.1 for electrons, against a measured 1.2 and 2.8 (Supardan and colleagues, 2019)."], "quench_ps": 14.7, "partly_crystallised": false, "density_g_cm3": 4.529, "optical_permittivity_zz": 3.947, "gap_ev": {"r2scan": 3.601, "hse06": 4.633, "dielectric_dependent_pbe0": 5.429, "dielectric_dependent_pbe0_with_vibrations": 5.189}, "cations": {"Nb": {"anions_around": 5.292, "median_bond_angstrom": 1.939}, "Tb": {"anions_around": 6.333, "median_bond_angstrom": 2.292}}, "largest_force_left_ev_angstrom": 0.054, "structure_from_learned_potential": {"lattice_angstrom": [[11.743, 0.0, 0.0], [0.0, 11.743, 0.0], [0.0, 0.0, 11.743]], "sites_fractional": [["O", 0.4021, 0.2122, 0.3059], ["Nb", 0.2147, 0.4622, 0.3521], ["Nb", 0.0848, 0.8815, 0.7835], ["Nb", 0.8138, 0.3885, 0.9372], ["O", 0.3111, 0.9888, 0.3662], ["O", 0.9451, 0.1224, 0.1147], ["O", 0.188, 0.3074, 0.3769], ["Nb", 0.6218, 0.5829, 0.7087], ["Nb", 0.9283, 0.5026, 0.6439], ["O", 0.9487, 0.6203, 0.536], ["O", 0.2525, 0.4604, 0.1849], ["O", 0.1694, 0.5393, 0.9574], ["Nb", 0.401, 0.0465, 0.9368], ["Tb", 0.523, 0.3644, 0.9512], ["O", 0.0922, 0.5663, 0.3016], ["O", 0.4225, 0.9868, 0.575], ["O", 0.5515, 0.7216, 0.6985], ["O", 0.5202, 0.7578, 0.0559], ["Nb", 0.4014, 0.1426, 0.6135], ["O", 0.0646, 0.5188, 0.7214], ["Tb", 0.219, 0.2679, 0.8454], ["Nb", 0.1317, 0.9388, 0.3026], ["O", 0.4756, 0.5298, 0.0513], ["O", 0.3087, 0.6819, 0.0758], ["O", 0.2692, 0.405, 0.7347], ["O", 0.2643, 0.1205, 0.9661], ["O", 0.2696, 0.6632, 0.7406], ["O", 0.4579, 0.2968, 0.5615], ["O", 0.1001, 0.0651, 0.3992], ["Nb", 0.6142, 0.6322, 0.0323], ["O", 0.8305, 0.1056, 0.3266], ["O", 0.9332, 0.121, 0.5978], ["Tb", 0.0353, 0.2273, 0.4869], ["O", 0.7263, 0.6636, 0.1298], ["O", 0.0917, 0.2421, 0.6885], ["O", 0.7835, 0.8684, 0.7315], ["O", 0.3654, 0.4852, 0.38], ["Nb", 0.375, 0.818, 0.1338], ["O", 0.8253, 0.8624, 0.9768], ["O", 0.4021, 0.9311, 0.8359], ["O", 0.1315, 0.9115, 0.9293], ["O", 0.5682, 0.1412, 0.6804], ["Nb", 0.4815, 0.4368, 0.4965], ["O", 0.99, 0.8697, 0.6158], ["O", 0.7246, 0.2796, 0.2251], ["O", 0.1706, 0.531, 0.4994], ["Nb", 0.6489, 0.1353, 0.8117], ["O", 0.6003, 0.1057, 0.3131], ["O", 0.0038, 0.6951, 0.0594], ["Nb", 0.7184, 0.8495, 0.8706], ["O", 0.2101, 0.8959, 0.6991], ["O", 0.6834, 0.4731, 0.9882], ["Tb", 0.869, 0.7941, 0.1539], ["O", 0.1202, 0.8053, 0.3986], ["O", 0.8695, 0.3252, 0.0617], ["O", 0.1932, 0.1004, 0.2089], ["O", 0.7398, 0.9022, 0.2366], ["O", 0.0244, 0.7305, 0.8154], ["O", 0.7966, 0.1093, 0.7618], ["Nb", 0.3061, 0.5166, 0.05], ["O", 0.9111, 0.7175, 0.3216], ["O", 0.3824, 0.7721, 0.5103], ["O", 0.5609, 0.3845, 0.3617], ["O", 0.7855, 0.5468, 0.7141], ["O", 0.587, 0.9049, 0.4275], ["Nb", 0.9686, 0.1856, 0.7674], ["Nb", 0.2377, 0.5343, 0.6602], ["Nb", 0.2678, 0.1506, 0.3424], ["O", 0.688, 0.2807, 0.8782], ["O", 0.0538, 0.1871, 0.9037], ["Nb", 0.7125, 0.9941, 0.3538], ["O", 0.9753, 0.2883, 0.3133], ["O", 0.5059, 0.1679, 0.9119], ["Nb", 0.5707, 0.26, 0.2596], ["O", 0.5417, 0.4906, 0.7999], ["Nb", 0.8786, 0.2179, 0.2175], ["O", 0.3313, 0.3813, 0.962], ["Nb", 0.4313, 0.889, 0.4271], ["O", 0.6081, 0.5135, 0.5609], ["O", 0.9091, 0.522, 0.923], ["Nb", 0.0337, 0.6203, 0.9311], ["O", 0.983, 0.0111, 0.781], ["O", 0.4209, 0.9656, 0.0728], ["O", 0.2781, 0.1617, 0.515], ["O", 0.935, 0.3784, 0.5551], ["O", 0.6295, 0.9836, 0.8837], ["O", 0.232, 0.8792, 0.1801], ["Tb", 0.1008, 0.0536, 0.0456], ["O", 0.6711, 0.6911, 0.8865], ["O", 0.5169, 0.2876, 0.1198], ["O", 0.4309, 0.805, 0.2783], ["Nb", 0.0287, 0.671, 0.4031], ["Tb", 0.3786, 0.8105, 0.6944], ["Nb", 0.8772, 0.9699, 0.6296], ["O", 0.0116, 0.9232, 0.2067], ["O", 0.8924, 0.3282, 0.7983], ["O", 0.3365, 0.1529, 0.7522], ["O", 0.7941, 0.9549, 0.4956], ["O", 0.3839, 0.5305, 0.587]]}, "structure_after_r2scan": {"lattice_angstrom": [[11.794, -0.073, 0.264], [-0.073, 11.534, -0.368], [0.264, -0.368, 11.573]], "sites_fractional": [["O", 0.4059, 0.2233, 0.308], ["Nb", 0.2, 0.4654, 0.3759], ["Nb", 0.0933, 0.854, 0.7691], ["Nb", 0.8187, 0.3863, 0.9327], ["O", 0.3181, 0.9886, 0.3548], ["O", 0.9364, 0.1006, 0.1081], ["O", 0.1758, 0.3028, 0.3763], ["Nb", 0.6305, 0.5842, 0.7344], ["Nb", 0.9307, 0.4881, 0.6542], ["O", 0.9423, 0.6082, 0.5553], ["O", 0.2472, 0.488, 0.2058], ["O", 0.1609, 0.5295, 0.9782], ["Nb", 0.4087, 0.0408, 0.9165], ["Tb", 0.5244, 0.3639, 0.9597], ["O", 0.081, 0.5739, 0.361], ["O", 0.4434, 0.0097, 0.5448], ["O", 0.5646, 0.7346, 0.744], ["O", 0.5386, 0.7713, 0.0074], ["Nb", 0.4137, 0.1596, 0.6057], ["O", 0.0604, 0.4984, 0.7492], ["Tb", 0.2215, 0.2554, 0.8574], ["Nb", 0.1458, 0.9337, 0.2933], ["O", 0.4774, 0.5402, 0.0673], ["O", 0.3193, 0.6875, 0.0427], ["O", 0.2859, 0.3962, 0.7541], ["O", 0.2717, 0.1104, 0.9661], ["O", 0.23, 0.6594, 0.7845], ["O", 0.4589, 0.3275, 0.5679], ["O", 0.1106, 0.0601, 0.4011], ["Nb", 0.6172, 0.6303, 0.0362], ["O", 0.8465, 0.1367, 0.3508], ["O", 0.942, 0.1041, 0.5971], ["Tb", 0.9965, 0.2105, 0.4463], ["O", 0.7091, 0.6802, 0.1474], ["O", 0.1068, 0.2318, 0.6977], ["O", 0.7769, 0.8586, 0.7347], ["O", 0.3513, 0.4982, 0.4038], ["Nb", 0.388, 0.8246, 0.1066], ["O", 0.7768, 0.8641, 0.9814], ["O", 0.3842, 0.9143, 0.8209], ["O", 0.1437, 0.8949, 0.9104], ["O", 0.5822, 0.1595, 0.6641], ["Nb", 0.4739, 0.4685, 0.5075], ["O", 0.9606, 0.8382, 0.5571], ["O", 0.7243, 0.279, 0.2273], ["O", 0.1685, 0.4895, 0.5403], ["Nb", 0.6502, 0.1354, 0.7975], ["O", 0.6028, 0.1358, 0.3522], ["O", 0.0012, 0.7159, 0.0409], ["Nb", 0.6819, 0.8376, 0.8668], ["O", 0.2078, 0.8504, 0.6599], ["O", 0.687, 0.4725, 0.9969], ["Tb", 0.8601, 0.8073, 0.1502], ["O", 0.1271, 0.8044, 0.3844], ["O", 0.87, 0.3147, 0.051], ["O", 0.1979, 0.1036, 0.208], ["O", 0.7575, 0.9519, 0.2293], ["O", 0.0042, 0.7184, 0.7981], ["O", 0.8003, 0.0913, 0.7626], ["Nb", 0.3002, 0.5216, 0.0609], ["O", 0.8974, 0.733, 0.3283], ["O", 0.4071, 0.7744, 0.5008], ["O", 0.5592, 0.4186, 0.3662], ["O", 0.7823, 0.5097, 0.7244], ["O", 0.5966, 0.9023, 0.3928], ["Nb", 0.9819, 0.169, 0.7621], ["Nb", 0.2278, 0.5187, 0.6926], ["Nb", 0.2712, 0.1557, 0.3438], ["O", 0.6922, 0.2815, 0.8728], ["O", 0.0557, 0.1591, 0.9033], ["Nb", 0.7146, 0.024, 0.3647], ["O", 0.984, 0.3013, 0.2743], ["O", 0.505, 0.1758, 0.8985], ["Nb", 0.5702, 0.2797, 0.2719], ["O", 0.5363, 0.4926, 0.8113], ["Nb", 0.8774, 0.2204, 0.1994], ["O", 0.3319, 0.3777, 0.9809], ["Nb", 0.4418, 0.8918, 0.4122], ["O", 0.6005, 0.5467, 0.5737], ["O", 0.9136, 0.5222, 0.9338], ["Nb", 0.0416, 0.6189, 0.9201], ["O", 0.9941, 0.9813, 0.7545], ["O", 0.4374, 0.9749, 0.0559], ["O", 0.2908, 0.173, 0.515], ["O", 0.9332, 0.3629, 0.5559], ["O", 0.6016, 0.9843, 0.8579], ["O", 0.2432, 0.8875, 0.1526], ["Tb", 0.1076, 0.0358, 0.0468], ["O", 0.6985, 0.6636, 0.8865], ["O", 0.525, 0.2938, 0.1285], ["O", 0.4343, 0.8046, 0.2513], ["Nb", 0.9995, 0.7074, 0.4305], ["Tb", 0.3733, 0.7659, 0.6917], ["Nb", 0.8693, 0.9542, 0.6282], ["O", 0.0241, 0.9199, 0.2004], ["O", 0.9042, 0.3159, 0.7977], ["O", 0.3464, 0.1459, 0.7488], ["O", 0.7706, 0.9769, 0.5118], ["O", 0.3738, 0.5675, 0.6191]]}, "run_times": ["r²SCAN and HSE06 on the channel's crystal in our DFT code (4 atoms): 11 s on 16 vCPUs (Intel Xeon).", "melt and quench of the insulator on the channel with PET-MAD, 10 runs (276 atoms): 1,128 to 3,268 s each on 16 vCPUs (AMD EPYC, Intel Xeon).", "r²SCAN relaxation of the stack in our DFT code, 10 runs (366 atoms): 390 to 1,088 s each on 16 vCPUs (AMD EPYC, Intel Xeon).", "melt, quench and vibrations of the glass with PET-MAD, on its energy's gradient, 6 runs (99 atoms): 2,716 to 3,591 s each on 4 vCPUs (AMD EPYC).", "r²SCAN relaxation of the glass in our DFT code, 6 runs (99 atoms): 155 to 1,109 s each on 16 vCPUs (AMD EPYC, Intel Xeon).", "levels of the glass in our DFT code, once with HSE06 and twice with dielectric-dependent PBE0, 6 runs (99 atoms): 254 to 998 s each on 16 vCPUs (AMD EPYC, Intel Xeon)."]}